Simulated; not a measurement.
{"formula": "Ba2NiP", "space_group": "Imm2", "property": "magnetic ground state among collinear orders", "method": {"name": "r²SCAN+rVV10", "program": "dft", "known_error": "On metals of V to Ni other than oxides and halides in our tests, it told rightly whether a magnet has a net moment or is an antiferromagnet in 82 of 96, made strong magnets' net moments 14% too large on average, and gave moments to 13 of 22 that have no magnetic order. Its competing phases and elements may have used any of our builds. Put on one zero, their energies agreed within 0.13 meV per atom in nine of ten, but about one magnetic run in fifty ended in another state."}, "notes": ["The moments are spins alone, and a site's is that within a sphere whose radius is about 0.4 of its atom's shortest bond.", "A label such as Ba1 counts that element's sites, in the structure's order.", "r²SCAN+rVV10 can give a metal moments that are too large, or that the real one lacks, and can choose the wrong order."], "caution": "Some of these results are doubtful; see the notes after them.", "values": {"magnetic_order": "ferromagnetic", "kind_of_order_is_decided_in_this_method": false, "net_moment_μB_per_formula_unit": 1.0, "magnetisation_T": 0.081, "site_moments_μB": {"Ba1": 0.06, "Ba2": 0.05, "Ni": 0.09}, "spin_polarisation_at_fermi_level_percent": -30, "list_of_orders": [{"order": "parallel spins", "energy_meV_per_magnetic_atom": 0}, {"order": "no moments", "energy_meV_per_magnetic_atom": 99}]}, "structure": {"cell": {"a": 4.108, "b": 4.347, "c": 16.079}, "sites": [["Ba", "2a", 0, 0, 0], ["Ba", "2b", 0, 0.5, 0.2665], ["Ni", "2a", 0, 0, 0.4017], ["P", "2b", 0, 0.5, 0.8597]], "relaxed_in": "r²SCAN+rVV10", "starting_structure": "a calculated one from the Alexandria database"}, "ground_state": {"method": "r²SCAN+rVV10", "program": "dft", "energy_above_hull_meV_per_atom": 129}, "notes_on_the_results": {"notes": ["By their coarse meshes of k-points, the list's energies can be several meV off.", "The polarisation is averaged over about 0.1 eV, and is negative since it favours the minority spin.", "The magnetic order is undecided, since a rougher run with opposed spins, which are slight within the atomic spheres, ended near or below parallel spins and wasn't followed up. The values are for the lowest of the other states.", "No state is clearly lower than this one, of those found from six collinear starts. The list's distances and energies, per Ni, are from rougher runs with fewer k-points, on the structure relaxed from parallel spins. With the two compared states relaxed and with the full k-points, the best other state lies 81 meV per Ni higher. Most of the moment lies outside the spheres of the atoms that count as magnetic, so these energies aren't couplings between those atoms' spins. One rougher run, whose opposed spins are slight within the atomic spheres, ended 2.3 meV per Ni below parallel spins, and isn't counted among the other states. So parallel spins may lead by less or not at all."]}}